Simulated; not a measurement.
{"formula": "Co2RhPt3", "space_group": "Cmmm", "property": "Bader charges", "method": {"name": "r²SCAN, with Bader's analysis of the density", "program": "our DFT code", "known_error": "In our tests on over 100 crystals, our DFT code's and VASP's mean charges of an element differed by 0.01 e in the median, and by about 0.3 e at most, in perchlorates, where our DFT code's match a calculation with all the electrons."}, "notes": ["Sites are numbered by element in the order of the structure's list, and are given only where an element's atoms differ by 0.05 e or more.", "A Bader charge is not an oxidation state: in a salt it's usually smaller, and in an alloy it also counts how the atoms share the space.", "Our own script averages the atoms' charges, and gives any maximum of the density on a bond between two like atoms of a non-metal or metalloid to those atoms.", "Electrons between the atoms, as in an electride, count as an atom's unless the density has a maximum there.", "The values leave out spin–orbit coupling.", "The remaining notes are on the crystal's structure and ground state.", "r²SCAN puts the magnetic metals Cr, Fe and Co too low in energy beside many of their compounds, so one that has been made can seem unstable, most of all where that element is among its competing phases.", "The magnetic orders were compared without spin–orbit coupling, which is strong on Rh, and can change which is lowest.", "r²SCAN can give a metal moments that are too large, or that the real one lacks, and can choose the wrong order."], "values": {"mean_charges_e": {"Co": 0.62, "Rh": 0.12, "Pt": -0.45}, "charges_of_unlike_sites_e": {"Co1": 0.61, "Co2": 0.67, "Co3": 0.59}, "mean_basin_volumes_Å3": {"Co": 10.0, "Rh": 13.9, "Pt": 16.4}}, "structure": {"cell": {"a": 3.811, "b": 11.386, "c": 7.655}, "sites": [["Co", "2a", 0, 0, 0], ["Co", "2d", 0, 0, 0.5], ["Co", "4i", 0, 0.3318, 0], ["Rh", "4j", 0, 0.3353, 0.5], ["Pt", "4l", 0, 0.5, 0.2412], ["Pt", "8n", 0, 0.1657, 0.2409]], "relaxed_in": "r²SCAN", "starting_structure": "a calculated one from the Alexandria database"}, "ground_state": {"method": "r²SCAN", "program": "our DFT code", "energy_above_hull_meV_per_atom": 11, "magnetic_order": "ferromagnetic"}, "run_times": {"this_property": ["Our DFT code, r²SCAN single point with Bader charges (12 atoms, 600 k-points, spin-polarised): 2.0 min on 16 vCPUs (Intel Xeon)."]}}